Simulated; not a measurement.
{"formula": "V2MoIr", "space_group": "P4/mmm", "property": "magnetocrystalline anisotropy and orbital moments", "method": {"name": "r²SCAN with spin–orbit coupling, in the projected form, by second variation, summed by tetrahedra, without the spins' canting", "program": "dft", "known_error": "On 20 ferromagnetic metals in our tests, given their measured structures and orders, it had the measured easy direction for 16 and the anisotropy constant within a factor of two for 10, but another order can reverse its sign. r²SCAN has no unique form for spins that can tilt. On 60 random magnets with small cells, in the DFT code but with smearing, older PAW data and coarser k-meshes, the spin–orbit part in its multicollinear form, which we trust less, differed from the projected form's by a median of 21%, and had the other sign for 6."}, "notes": ["In the calculated order, spins are opposed in all of the Mo–V pairs at 2.63 Å and in none of the Mo–Mo pairs at 3.03 Å. The real crystal's pattern can be another.", "With so heavy an element, second variation can be a third off a self-consistent result.", "The anisotropy is for 0 K, and includes the dipolar energy. We haven't tested the orbital moments against measurements."], "caution": "Some of these results are doubtful; see the notes after them.", "structure": {"cell": {"a": 4.297, "c": 3.029}, "sites": [["V", "2e", 0, 0.5, 0.5], ["Mo", "1a", 0, 0, 0], ["Ir", "1c", 0.5, 0.5, 0]], "relaxed_in": "r²SCAN", "starting_structure": "a calculated one from the Alexandria database"}, "values": {"anisotropy_constant_MJ_per_m3": -0.097, "anisotropy_energy_meV_per_magnetic_atom": -0.011, "easy_plane_at_right_angles_to": "c", "direction_is_clear_of_the_k_point_error": false, "spin_magnetisation_T": 0.18, "orbital_moments_μB": {"spins along c": {"V": 0.004, "Mo": 0.007}, "spins along a": {"V": 0.006, "Mo": -0.001}}}, "ground_state": {"method": "r²SCAN", "program": "dft", "energy_above_hull_meV_per_atom": 59, "magnetic_order": "ferrimagnetic"}, "notes_on_the_results": {"notes": ["Spin–orbit coupling is added to the collinear state by second variation. In r²SCAN the spin moments within atomic spheres are V 0.60, Mo −0.36 μB. The magnetic atoms are taken to be those of V and Mo.", "The spins come out lying in the plane at right angles to c. Along c they cost 0.0113 meV per magnetic atom more, so K = −0.097 MJ/m³, to within about 0.180 from the k-points and how they are summed. K is too near its error, so which direction is easier isn't settled.", "In meV per magnetic atom, the energy along a less that along c is made of −0.053 from spin–orbit coupling in second variation with smearing, +0.042 from removing the smearing and +0.000 from the dipolar fields between the atoms (without a sample's shape). Half the change in each element's spin–orbit energy is V +0.004, Mo +0.024, Ir −0.056. That splits what two elements cause together equally between them, and would add up to the first part if second order were exact. Here the shares add up to −0.028, which is far from it, so they are at best a rough guide to which element causes the anisotropy.", "Orbital moments are means over a site's atoms, projected on orthogonalised (Löwdin) atomic orbitals, in second variation, and positive where parallel to the atom's spin.", "The anisotropy field 2|K|/M would be 1.35 T, but no field, magnetic hardness or energy product is given as a value, since K's sign isn't settled.", "The dipolar part is summed over the spin density of the run without spin–orbit coupling. It leaves out each atom's field on itself, taking an atom to be all the points that lie nearest to it.", "In its projected form, r²SCAN sees the spin density only along the direction that is being tested, so a tilt of the spins away from that direction has no exchange field. Symmetry lets the spins cant when they lie along some of these directions. The projected form leaves out the energy of that canting, which can exceed the whole anisotropy, and reverse its sign.", "The finest k-mesh has 18,522 points. The directions' energies are summed on it by tetrahedra, which have no smearing but converge more slowly with the k-mesh. The density, the spin and orbital moments and the elements' shares have a Gaussian smearing of 0.1 eV. The PAW data and the cutoff, of 627 eV, are the defaults of the DFT code.", "The remaining notes are on the crystal's structure and ground state.", "Another structure of this formula, one built by analogy with a form of Ta₂MoIr, in space group Fm-3m, lies 29 meV per atom below the crystal.", "DFT often gives a metal weak moments that the real one lacks, so this one's may not be real."]}, "run_times": {"this_property": ["r²SCAN single point (4 atoms, 686 k-points, spin-polarised): 32 s on 4 vCPUs (Intel Xeon).", "NumPy and SciPy, dipolar sum over the spin density: 3 s on 4 vCPUs (Intel Xeon).", "r²SCAN single point with force-theorem magnetic anisotropy, continued from the converged state, 2 runs (4 atoms, 686 k-points, spin-polarised): 4.0 min (5,488-point k-mesh for the non-self-consistent bands) and 7.9 min (18,522-point k-mesh for the non-self-consistent bands) on 4 vCPUs (Intel Xeon).", "Together these used 50 vCPU-minutes."]}}